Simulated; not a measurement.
{"formula": "Mg2ZnN2", "space_group": "I4/mmm", "property": "effective masses", "method": {"name": "r²SCAN without spin–orbit coupling or phonons, as the bare bands' conductivity masses, averaged over each edge's carriers at 300 K", "program": "The DFT code and BoltzTraP2 26.3.1"}, "notes": ["A carrier's mass is the harmonic mean over directions.", "The distance to the next band is the least at one k-point, among the states within 0.1 eV of the edge.", "Coordinates of k are in the reciprocal axes of the conventional cell."], "caution": "Some of these results are doubtful; see the notes after them.", "values": {"electron_mass_mₑ": 0.44, "electron_masses_by_direction_mₑ": {"in the ab plane": 0.46, "along c": 0.41}, "electron_density_of_states_mass_mₑ": 1.1, "effective_density_of_conduction_states_at_300_K_per_cm3": 3.1e+19, "conduction_bottom_at": "near k = (0.44, 0, 1)", "distance_to_the_next_conduction_band_eV": 3.84, "hole_mass_mₑ": 0.96, "hole_masses_by_direction_mₑ": {"in the ab plane": 0.83, "along c": 1.4}, "hole_density_of_states_mass_mₑ": 5.3, "effective_density_of_valence_states_at_300_K_per_cm3": 3.1e+20, "valence_top_at": "near k = (0.17, 0, 1)", "distance_to_the_next_valence_band_eV": 0.0}, "structure": {"cell": {"a": 3.128, "c": 12.133}, "sites": [["Mg", "4e", 0, 0, 0.3277], ["Zn", "2a", 0, 0, 0], ["N", "4e", 0, 0, 0.1504]], "relaxed_in": "r²SCAN", "starting_structure": "a calculated one, made by putting other elements into a structure from the Materials Project or the Crystallography Open Database and relaxing it with the learned potential PET-OMat"}, "ground_state": {"method": "r²SCAN", "program": "dft", "energy_above_hull_meV_per_atom": 14, "magnetic_order": "none"}, "notes_on_the_results": {"notes": ["The gap of these bands, 0.74 eV, is well under HSE06's with spin–orbit coupling, 1.32, so their edges may be other states than the real ones, or have other shapes.", "The remaining notes are on the crystal's structure and ground state.", "At its size, the gap in r²SCAN is typically 20 to 40% too narrow, by our tests, and can be under half the real one."], "on_the_method": {"known_error": "These bands' gap is far from HSE06's, which our tests don't cover, and a light band's mass can then be off by a factor of two or more."}}, "run_times": {"this_property": ["r²SCAN single point with band energies, 6 runs (5 atoms, 400 k-points): from 2 s (bands at 1 k-point) to 4 s (bands at 320 k-points) on 4 vCPUs (AMD EPYC), summing to 21 s.", "BoltzTraP2, band interpolation and Boltzmann transport (5 atoms, 3 bands, 597 irreducible k-points): 13 s on 4 vCPUs (AMD EPYC).", "Together these used 2.3 vCPU-minutes."]}}